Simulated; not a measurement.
{"series": "Capture at the levels of Cl_O–F_O in α-Al₂O₃", "what_changes": "the charge", "about": "These values are gathered from the members' own records, and the series may have further members that aren't given here. A pair of members is compared in the methods that have both. The methods disagree on it if two put it in opposite orders, each by more than any stated margin, and it's otherwise too close to tell if one is within that margin. Signs are counted likewise. A percentage is null where the mean size is within the margin. Agreement between methods doesn't show that they're right.", "quantities": [{"quantity": "the level above the valence band, in eV", "methods_and_checks": ["DFT, in supercells of 120 to 224 sites, with the screened hybrid HSE06, r²SCAN with 1/ε∞ of exact exchange (DD-r²SCAN), the middle-range hybrid HISS and plain r²SCAN. Each has its own band edges and its own curves, along the line between the two charges' minima. A small v is a vacancy. HSE06's levels passed their lab check, missing 55 measured ones, mostly in Si, Ge and GaN, by 0.13 eV on average (10% of the gap), while HISS's and r²SCAN's failed it. HSE06's differences within a host missed by 0.14 eV, nearly their own mean size, its only three in oxides were about 0.4 eV too shallow, and no gate oxide or silicon nitride was checked."], "members": [{"member": "(+3/+2)", "note": "Its own record has further notes. It's outside the gap in r²SCAN.", "HSE06": 0.45, "DD-r²SCAN": 1.52, "HISS": 0.96}, {"member": "(0/-1)", "note": "-1 is never the stable charge. Its own record has further notes. In Cl_O–F_O(0), F has left its site. In Cl_O–F_O(-1), F has left its site.", "HSE06": 7.78, "DD-r²SCAN": 8.92, "HISS": 8.55, "r²SCAN": 6.94}, {"member": "(-1/-2)", "note": "-1 is never the stable charge. Its own record has further notes. In Cl_O–F_O(-1), F has left its site. In Cl_O–F_O(-2), F has left its site.", "HSE06": 7.37, "DD-r²SCAN": 8.61, "HISS": 8.13, "r²SCAN": 6.71}]}, {"quantity": "the mean of the two charges' relaxation energies, in eV", "methods_and_checks": ["DFT, in supercells of 120 to 224 sites, with the screened hybrid HSE06, r²SCAN with 1/ε∞ of exact exchange (DD-r²SCAN), the middle-range hybrid HISS and plain r²SCAN. Each has its own band edges and its own curves, along the line between the two charges' minima. A small v is a vacancy. These missed their lab check: 20 in HSE06, mostly in GaN, were too large by 0.17 eV on average (53% of their mean), as an offset and not a factor, though changes within a host were good to 28%."], "members": [{"member": "(+3/+2)", "note": "Its own record has further notes. HSE06's and r²SCAN's rest on an extended curve.", "HSE06": 1.43, "DD-r²SCAN": 1.65, "HISS": 1.64, "r²SCAN": 1.19}, {"member": "(0/-1)", "note": "-1 is never the stable charge. Its own record has further notes. In Cl_O–F_O(0), F has left its site. In Cl_O–F_O(-1), F has left its site. HSE06's and r²SCAN's rest on an extended curve.", "HSE06": 1.41, "DD-r²SCAN": 1.5, "HISS": 1.51, "r²SCAN": 1.38}, {"member": "(-1/-2)", "note": "-1 is never the stable charge. Its own record has further notes. In Cl_O–F_O(-1), F has left its site. In Cl_O–F_O(-2), F has left its site.", "HSE06": 1.39, "DD-r²SCAN": 1.48, "HISS": 1.49, "r²SCAN": 1.36}], "agreement": {"margin": 0.03, "all methods": {"on_each_member's_sign": {"agree": 3, "disagree": 0}, "on_each_pair's_order": {"agree": 0}}, "DD-r²SCAN against HSE06": {"on_each_member's_sign": {"agree": 3, "disagree": 0}, "on_each_pair's_order": {"disagree": 0}, "mean_difference": 0.133, "mean_absolute_difference_as_percent_of_the_mean_size": 9.5, "mean_absolute_difference_in_changes_between_members_as_percent_of_their_mean_size": null}, "HISS against HSE06": {"on_each_member's_sign": {"agree": 3, "disagree": 0}, "on_each_pair's_order": {"disagree": 0}, "mean_difference": 0.137, "mean_absolute_difference_as_percent_of_the_mean_size": 9.7, "mean_absolute_difference_in_changes_between_members_as_percent_of_their_mean_size": null}, "r²SCAN against HSE06": {"on_each_member's_sign": {"agree": 3, "disagree": 0}, "on_each_pair's_order": {"agree": 0}, "mean_difference": -0.1, "mean_absolute_difference_as_percent_of_the_mean_size": 7.1, "mean_absolute_difference_in_changes_between_members_as_percent_of_their_mean_size": null}}}, {"quantity": "the classical barrier to capturing an electron, in eV, where the level is in the gap and the curves give one under 2.5", "methods_and_checks": ["DFT, in supercells of 120 to 224 sites, with the screened hybrid HSE06, r²SCAN with 1/ε∞ of exact exchange (DD-r²SCAN), the middle-range hybrid HISS and plain r²SCAN. Each has its own band edges and its own curves, along the line between the two charges' minima. A small v is a vacancy. These missed their lab check: half of 16 in HSE06 were 0.12 to 2.3 eV where the measured activation energy is under 0.09, so a high one doesn't show that the real capture is slow."], "members": [{"member": "(+3/+2)", "note": "Its own record has further notes. HSE06's is over 2.5."}, {"member": "(0/-1)", "note": "-1 is never the stable charge. Its own record has further notes. In Cl_O–F_O(0), F has left its site. In Cl_O–F_O(-1), F has left its site.", "DD-r²SCAN": 0.01, "HISS": 0.06}, {"member": "(-1/-2)", "note": "-1 is never the stable charge. Its own record has further notes. In Cl_O–F_O(-1), F has left its site. In Cl_O–F_O(-2), F has left its site.", "HSE06": 0.08, "DD-r²SCAN": 0.0, "HISS": 0.0}]}]}